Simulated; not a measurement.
{"formula": "La3BeTiS7", "space_group": "P6_3", "property": "Bader charges", "method": {"name": "r²SCAN, with Bader's analysis of the density", "program": "our DFT code", "known_error": "In our tests on over 100 crystals, our DFT code's and VASP's mean charges of an element differed by 0.01 e in the median, and by about 0.3 e at most, in perchlorates, where our DFT code's match a calculation with all the electrons."}, "notes": ["Sites are numbered by element in the order of the structure's list, and are given only where an element's atoms differ by 0.05 e or more.", "A Bader charge is not an oxidation state: in a salt it's usually smaller, and in an alloy it also counts how the atoms share the space.", "Our own script averages the atoms' charges, and gives any maximum of the density on a bond between two like atoms of a non-metal or metalloid to those atoms.", "The remaining notes are on the crystal's structure and ground state.", "r²SCAN can choose the wrong magnetic order, or give one to a crystal that really has none."], "caution": "The crystal's structure or ground state is in some doubt; see the notes after the results.", "values": {"mean_charges_e": {"La": 1.94, "Be": 1.68, "Ti": 1.66, "S": -1.31}, "charges_of_unlike_sites_e": {"S1": -1.36, "S2": -1.26, "S3": -1.34}, "mean_basin_volumes_Å3": {"La": 21.1, "Be": 2.0, "Ti": 9.4, "S": 27.8}}, "structure": {"cell": {"a": 10.312, "c": 5.852}, "sites": [["La", "6c", 0.1368, 0.3916, 0], ["Be", "2b", "1/3", "2/3", 0.4119], ["Ti", "2a", 0, 0, 0.2741], ["S", "2b", "1/3", "2/3", 0.7673], ["S", "6c", 0.0771, 0.2232, 0.527], ["S", "6c", 0.115, 0.597, 0.2834]], "relaxed_in": "r²SCAN", "starting_structure": "a calculated one from the Materials Project"}, "ground_state": {"method": "r²SCAN", "program": "our DFT code", "energy_above_hull_meV_per_atom": 33, "magnetic_order": "antiferromagnetic", "kind_of_order_is_decided_in_this_method": false}, "notes_on_the_results": {"notes": ["The remaining notes are on the crystal's structure and ground state.", "The magnetic order is undecided, since the states that were compared may fill their orbitals differently.", "In its magnetic order, a distortion shifts atoms by up to 0.01 Å, which is averaged out in the structure that is given.", "Calculated moments can open a gap as narrow as this crystal's in one that is really a metal, as r²SCAN's do in TaSe₂, though a real gap may also be wider."]}, "run_times": {"this_property": ["Our DFT code, r²SCAN single point with Bader charges, with its SCF unconverged (48 atoms, 48 k-points, spin-polarised): 18 min on 16 vCPUs (AMD EPYC).", "Our DFT code, r²SCAN single point with Bader charges (48 atoms, 48 k-points, spin-polarised): 15 min on 32 vCPUs (AMD EPYC).", "Together these used 13 vCPU-hours."]}}